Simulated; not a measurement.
{"material": "Hf₃Si₂ on O-terminated diamond(111)", "family": "contacts to diamond", "design": {"semiconductor": "diamond", "face": "(111)", "contact": "Hf3Si2", "termination": "O"}, "name": "Hf₃Si₂ on O-terminated diamond(111)", "semiconductor": "diamond", "semiconductor_face": "(111)", "contact": "Hf3Si2", "contact_structure": "U₃Si₂ type", "contact_space_group": "P4/mbm", "spin": "none, so any magnetic order is left out", "terminating_element": "O", "segregated_element": null, "method": "Periodic cells of alternating semiconductor and contact, each with two interfaces and its own orientation of the contact, which takes the strain. The learned potential PET-MAD chose each cell's endings and arrangement. Our DFT code then relaxed all but the semiconductor's middle in r²SCAN (PAW, 480 eV). A barrier joins r²SCAN's Fermi level to the bulk's HSE06 band edges through the electrostatic potential in that middle, with spin–orbit coupling in the valence edge. It and the interface energy are means of the cell's two interfaces. The interface energy is against the bulk semiconductor and the strained contact, whose strain energy is the learned potential's, at the chemical potentials given, which are in the middle of any range that is left free, and against the pure element for any added atoms. That with no reservoir has each cell at the potentials that favour it least, of those that the two crystals allow. A relaxation has settled once its forces are under 0.12 eV/Å and the next step promises under 0.03 eV, or once they are under 0.35 eV/Å and two steps have gained under 0.03 eV.", "check_against_measurements": {"summary": "This method failed its comparison with measurements on such contacts. Against published hole barriers of 38 contacts on bare or terminated diamond, it was 0.62 eV off (root mean square), and 0.31 eV too high on average. The difference between two contacts or terminations was 0.66 eV off, which ties with the 0.67 eV of predicting none. Compounds and interface energies are unchecked. That comparison came before terminated faces were made to keep their order, and a rerun of most of those cases was no better. The calculated gap is 5.30 eV, against a measured 5.47 (as quoted by Baumann and Nemanich, Journal of Applied Physics 83, 2072, 1998). So these values are this method's, and aren't known to be a real contact's.", "properties": {}}, "notes": ["with one cell, the barrier is that of the arrangement found, and another search could give a different one", "the interface energy includes the added atoms' binding, against their own gas or crystal, so it can be negative", "every interface is clean and at 0 K; the search lets the outer 3 to 4 Å of each crystal mix, which for a reactive metal can take up most or all of the contact, as that may be only 11 Å thick", "the search is short and can miss the lowest arrangement, and the barriers have no image lowering or band bending", "the k-mesh is shifted to leave out the zone's centre, so states at a band's very edge aren't sampled; a negative barrier means that the Fermi level lies in the band, and its size is rough", "VASP supplied the band edges' small steps from the k-mesh to the true extrema, and the spin–orbit shift", "each face has one terminating atom for each of its outer atoms, and the search favoured arrangements that keep that layer on it under the contact"], "electron_barrier_eV": 3.32, "hole_barrier_eV": 1.98, "hse06_band_gap_eV": 5.3, "interface_energy_J_per_m2": -4.75, "interface_energy_with_no_reservoir_J_per_m2": -4.7, "values_are": "means over the cells", "cells_without_a_result": 0, "barrier_standard_error_eV": 0.52, "barrier_standard_error_is": "from the 0.52 eV by which such a contact's cells usually scatter", "chemical_potentials_against_the_elements_eV": {"C": 0.0, "Hf": -0.7, "Si": -1.05}, "cells": [{"contact_face": "(100)", "contact_strains_percent": [3.2, -6.6], "area_angstrom2": 49.4, "formula": "C198Hf31O18Si21", "electron_barrier_eV": 3.32, "hole_barrier_eV": 1.98, "interface_energy_J_per_m2": -4.75, "rough_electron_barriers_at_the_semiconductors_upper_and_lower_faces_from_the_field_in_its_middle_eV": [3.43, 3.21], "k_mesh": [4, 4, 1], "largest_force_eV_per_angstrom": 0.225, "relaxation_settled": true, "thickest_mixed_layer_angstrom": 0.0, "contact_atoms": 52, "contact_atoms_over_3.6_angstrom_from_the_semiconductors": 42, "structure_from_the_learned_potential": {"lattice_angstrom": [[7.553, 0.0, 0.0], [-3.777, 6.541, 0.0], [1.874, -0.235, 43.527]], "species": ["Hf", "Hf", "Si", "Si", "Hf", "Hf", "Hf", "Si", "Si", "O", "O", "O", "O", "O", "O", "O", "O", "O", "C", "C", "C", "C", "C", "C", "C", "C", "C", "C", "C", "C", "C", "C", "C", "C", "C", "C", "C", "C", "C", "C", "C", "C", "C", "C", "C", "C", "C", "C", "C", "C", "C", "C", "C", "C", "C", "C", "C", "C", "C", "C", "C", "C", "C", "C", "C", "C", "C", "C", "C", "C", "C", "C", "C", "C", "C", "C", "C", "C", "C", "C", "C", "C", "C", "C", "C", "C", "C", "C", "C", "C", "C", "C", "C", "C", "C", "C", "C", "C", "C", "C", "C", "C", "C", "C", "C", "C", "C", "C", "C", "C", "C", "C", "C", "C", "C", "C", "C", "C", "C", "C", "C", "C", "C", "C", "C", "C", "C", "C", "C", "C", "C", "C", "C", "C", "C", "C", "C", "C", "C", "C", "C", "C", "C", "C", "C", "C", "C", "C", "C", "C", "C", "C", "C", "C", "C", "C", "C", "C", "C", "C", "C", "C", "C", "C", "C", "C", "C", "C", "C", "C", "C", "C", "C", "C", "C", "C", "C", "C", "C", "C", "C", "C", "C", "C", "C", "C", "C", "C", "C", "C", "C", "C", "C", "C", "C", "C", "C", "C", "C", "C", "C", "C", "C", "C", "C", "C", "C", "C", "C", "C", "C", "C", "C", "C", "C", "C", "O", "O", "O", "O", "O", "O", "O", "O", "O", "Si", "Hf", "Hf", "Hf", "Hf", "Si", "Si", "Hf", "Hf", "Si", "Si", "Hf", "Hf", "Hf", "Hf", "Si", "Si", "Hf", "Hf", "Si", "Si", "Hf", "Hf", "Hf", "Hf", "Si", "Si", "Hf", "Hf", "Si", "Si", "Hf", "Hf", "Hf", "Hf", "Si", "Si", "Hf", "Hf", "Si", "Si", "Hf", "Hf"], "cartesian_positions_angstrom": [[0.004, 1.55, -15.315], [3.782, 1.711, -15.132], [1.831, 6.175, -14.87], [-1.819, 6.178, -14.87], [1.436, 3.729, -13.558], [-1.422, 3.732, -13.557], [3.786, 5.435, -13.193], [5.049, 1.292, -12.848], [2.512, 1.293, -12.848], [0.004, 4.302, -12.069], [6.226, 2.166, -11.984], [1.334, 2.165, -11.979], [2.557, 4.36, -11.942], [5.008, 4.359, -11.94], [1.265, 6.489, -11.925], [-1.261, 6.488, -11.926], [3.783, 2.114, -11.87], [0.004, 0.154, -11.827], [0.008, 4.354, -10.633], [2.536, 4.365, -10.538], [5.03, 4.363, -10.538], [6.288, 2.18, -10.541], [1.278, 2.18, -10.537], [1.268, 6.537, -10.518], [-1.255, 6.534, -10.52], [0.006, 0.035, -10.473], [3.782, 2.165, -10.456], [0.005, 2.91, -10.076], [-1.25, 5.078, -10.053], [1.262, 5.08, -10.051], [5.041, 2.908, -10.006], [3.784, 5.096, -10.007], [2.523, 2.91, -10.005], [1.276, 0.733, -9.99], [6.291, 0.736, -9.988], [3.782, 0.714, -9.975], [0.005, 2.913, -8.501], [1.255, 5.081, -8.493], [-1.247, 5.076, -8.493], [5.031, 2.908, -8.47], [3.787, 5.087, -8.473], [2.515, 2.904, -8.47], [1.268, 0.735, -8.462], [6.294, 0.73, -8.46], [3.784, 0.718, -8.453], [2.519, 5.805, -7.966], [1.26, 3.635, -7.968], [-1.257, 3.628, -7.973], [0.004, 1.464, -7.963], [-2.503, 5.812, -7.966], [0.002, 5.806, -7.963], [3.772, 3.634, -7.953], [2.525, 1.451, -7.947], [5.042, 1.455, -7.948], [2.516, 5.818, -6.423], [-1.255, 3.638, -6.424], [1.26, 3.629, -6.419], [0.002, 1.46, -6.422], [0.003, 5.804, -6.421], [3.774, 3.632, -6.414], [2.526, 1.451, -6.412], [-2.515, 5.813, -6.422], [5.041, 1.452, -6.415], [7.555, 0.002, -5.91], [0.005, 4.355, -5.905], [2.517, 4.365, -5.91], [6.298, 2.185, -5.907], [1.264, 2.176, -5.905], [5.035, 4.36, -5.908], [1.258, 6.538, -5.904], [2.522, -0.007, -5.907], [3.785, 2.178, -5.901], [0.003, 0.0, -4.368], [6.295, 2.179, -4.368], [2.522, 4.36, -4.369], [0.002, 4.356, -4.366], [5.037, -0.001, -4.366], [1.263, 2.182, -4.367], [2.519, 0.001, -4.368], [-2.512, 4.362, -4.366], [3.78, 2.177, -4.364], [5.038, 2.907, -3.854], [3.781, 5.086, -3.856], [6.296, 0.726, -3.854], [0.002, 2.904, -3.855], [-1.252, 5.088, -3.855], [1.262, 0.729, -3.855], [2.522, 2.907, -3.854], [1.261, 5.084, -3.857], [3.778, 0.723, -3.851], [5.036, 2.907, -2.313], [3.777, 5.088, -2.313], [6.294, 0.727, -2.313], [0.0, 2.907, -2.313], [-1.259, 5.088, -2.313], [1.259, 0.727, -2.313], [2.518, 2.907, -2.313], [1.259, 5.088, -2.313], [3.777, 0.727, -2.313], [-1.259, 3.634, -1.799], [-2.518, 5.814, -1.799], [0.0, 1.454, -1.799], [1.259, 3.634, -1.799], [0.0, 5.814, -1.799], [2.518, 1.454, -1.799], [3.777, 3.634, -1.799], [2.518, 5.814, -1.799], [5.036, 1.454, -1.799], [-1.259, 3.634, -0.257], [-2.518, 5.814, -0.257], [0.0, 1.454, -0.257], [1.259, 3.634, -0.257], [0.0, 5.814, -0.257], [2.518, 1.454, -0.257], [3.777, 3.634, -0.257], [2.518, 5.814, -0.257], [5.036, 1.454, -0.257], [0.0, 4.361, 0.257], [-1.259, 6.541, 0.257], [1.259, 2.18, 0.257], [2.518, 4.361, 0.257], [1.259, 6.541, 0.257], [3.777, 2.18, 0.257], [5.036, 4.361, 0.257], [0.0, 0.0, 0.257], [-1.259, 2.18, 0.257], [0.0, 4.361, 1.799], [-1.259, 6.541, 1.799], [1.259, 2.18, 1.799], [2.518, 4.361, 1.799], [1.259, 6.541, 1.799], [3.777, 2.18, 1.799], [5.036, 4.361, 1.799], [0.0, 0.0, 1.799], [-1.259, 2.18, 1.799], [1.259, 5.088, 2.313], [3.777, 0.727, 2.313], [2.518, 2.907, 2.313], [3.777, 5.088, 2.313], [6.294, 0.727, 2.313], [5.036, 2.907, 2.313], [-1.259, 5.088, 2.313], [1.259, 0.727, 2.313], [0.0, 2.907, 2.313], [1.262, 5.09, 3.854], [3.775, 0.726, 3.85], [2.518, 2.909, 3.856], [3.776, 5.09, 3.856], [6.291, 0.728, 3.853], [5.034, 2.91, 3.857], [-1.259, 5.089, 3.855], [1.26, 0.724, 3.854], [0.0, 2.91, 3.855], [5.032, 1.453, 4.362], [0.0, 1.453, 4.361], [3.776, 3.637, 4.365], [2.518, 5.819, 4.369], [0.002, 5.816, 4.368], [-2.518, 5.815, 4.373], [1.258, 3.638, 4.366], [-1.258, 3.636, 4.37], [2.517, 1.452, 4.366], [0.001, 1.453, 5.9], [2.519, 5.812, 5.909], [5.029, 1.456, 5.9], [3.777, 3.635, 5.905], [-2.524, 5.816, 5.912], [2.514, 1.447, 5.904], [-1.258, 3.629, 5.91], [1.259, 3.636, 5.906], [0.004, 5.816, 5.91], [6.292, 2.173, 6.415], [1.258, 2.18, 6.412], [-0.001, 4.362, 6.425], [2.517, 4.362, 6.421], [1.262, 6.544, 6.422], [-0.003, 0.006, 6.424], [3.771, 2.177, 6.418], [2.516, -0.007, 6.423], [5.038, 4.362, 6.42], [1.262, 2.178, 7.948], [-1.262, 2.179, 7.953], [2.514, 4.364, 7.958], [3.774, 2.169, 7.954], [0.001, 4.352, 7.967], [1.261, 6.538, 7.968], [-2.515, 4.364, 7.96], [-1.266, 6.536, 7.968], [-0.002, 0.006, 7.969], [2.521, 2.906, 8.458], [5.028, 2.905, 8.456], [3.776, 5.096, 8.472], [0.004, 2.89, 8.471], [1.256, 0.735, 8.483], [6.296, 0.735, 8.485], [-1.252, 5.084, 8.49], [3.772, 0.704, 8.478], [1.254, 5.084, 8.486], [2.528, 2.911, 9.978], [5.029, 2.904, 9.978], [3.773, 5.112, 10.008], [0.0, 2.889, 10.006], [1.264, 0.733, 10.036], [3.773, 0.702, 10.021], [1.26, 5.075, 10.033], [-1.252, 5.075, 10.039], [6.298, 0.74, 10.038], [3.781, 3.662, 10.476], [1.263, 3.604, 10.506], [2.541, 1.463, 10.503], [5.012, 1.454, 10.503], [-1.261, 3.601, 10.509], [-2.509, 5.831, 10.54], [2.507, 5.837, 10.543], [0.006, 5.769, 10.591], [0.006, 1.453, 10.596], [1.27, 3.506, 11.882], [3.78, 3.74, 11.885], [-1.273, 3.506, 11.883], [4.946, 1.486, 11.92], [2.611, 1.488, 11.921], [-2.513, 5.902, 11.93], [2.512, 5.908, 11.934], [0.003, 5.694, 12.022], [0.001, 1.451, 12.035], [3.778, 2.415, 12.822], [1.618, 4.786, 13.249], [-1.618, 4.785, 13.249], [6.125, 1.357, 13.59], [1.426, 1.357, 13.586], [-0.003, 6.381, 14.697], [3.774, 5.809, 14.719], [3.768, 3.258, 15.349], [-0.003, 3.537, 15.52], [3.769, 1.004, 16.678], [-0.002, 1.033, 16.308], [1.895, 5.619, 16.736], [-1.906, 5.616, 16.738], [1.832, 2.331, 17.85], [5.71, 2.33, 17.849], [3.77, 4.254, 18.092], [-0.005, 4.31, 18.16], [3.769, 0.199, 19.127], [-0.007, 0.203, 19.019], [3.771, 2.692, 19.911], [-0.006, 2.688, 19.928], [1.893, 4.647, 20.244], [-1.906, 4.647, 20.243], [1.881, 1.38, 21.352], [5.66, 1.38, 21.351], [3.771, 5.959, 21.669], [-0.006, 5.945, 21.696], [3.77, 3.482, 22.555], [-0.007, 3.474, 22.561], [3.772, 1.008, 23.445], [-0.008, 1.003, 23.442], [1.883, 5.585, 23.772], [-1.897, 5.577, 23.769], [1.88, 2.303, 24.869], [5.658, 2.321, 24.878], [3.766, 4.27, 25.19], [-0.003, 4.272, 25.191], [3.784, 0.214, 26.056], [-0.024, 0.213, 26.055], [3.754, 2.691, 26.993], [0.007, 2.691, 26.993], [1.88, 4.625, 27.237], [-1.896, 4.615, 27.246]]}, "structure_relaxed_in_r2scan": {"lattice_angstrom": [[7.553, 0.0, 0.0], [-3.777, 6.541, 0.0], [1.873, -0.31, 43.646]], "species": ["Hf", "Hf", "Si", "Si", "Hf", "Hf", "Hf", "Si", "Si", "O", "O", "O", "O", "O", "O", "O", "O", "O", "C", "C", "C", "C", "C", "C", "C", "C", "C", "C", "C", "C", "C", "C", "C", "C", "C", "C", "C", "C", "C", "C", "C", "C", "C", "C", "C", "C", "C", "C", "C", "C", "C", "C", "C", "C", "C", "C", "C", "C", "C", "C", "C", "C", "C", "C", "C", "C", "C", "C", "C", "C", "C", "C", "C", "C", "C", "C", "C", "C", "C", "C", "C", "C", "C", "C", "C", "C", "C", "C", "C", "C", "C", "C", "C", "C", "C", "C", "C", "C", "C", "C", "C", "C", "C", "C", "C", "C", "C", "C", "C", "C", "C", "C", "C", "C", "C", "C", "C", "C", "C", "C", "C", "C", "C", "C", "C", "C", "C", "C", "C", "C", "C", "C", "C", "C", "C", "C", "C", "C", "C", "C", "C", "C", "C", "C", "C", "C", "C", "C", "C", "C", "C", "C", "C", "C", "C", "C", "C", "C", "C", "C", "C", "C", "C", "C", "C", "C", "C", "C", "C", "C", "C", "C", "C", "C", "C", "C", "C", "C", "C", "C", "C", "C", "C", "C", "C", "C", "C", "C", "C", "C", "C", "C", "C", "C", "C", "C", "C", "C", "C", "C", "C", "C", "C", "C", "C", "C", "C", "C", "C", "C", "C", "C", "C", "C", "C", "C", "O", "O", "O", "O", "O", "O", "O", "O", "O", "Si", "Hf", "Hf", "Hf", "Hf", "Si", "Si", "Hf", "Hf", "Si", "Si", "Hf", "Hf", "Hf", "Hf", "Si", "Si", "Hf", "Hf", "Si", "Si", "Hf", "Hf", "Hf", "Hf", "Si", "Si", "Hf", "Hf", "Si", "Si", "Hf", "Hf", "Hf", "Hf", "Si", "Si", "Hf", "Hf", "Si", "Si", "Hf", "Hf"], "cartesian_positions_angstrom": [[0.015, 1.531, -15.264], [3.785, 1.71, -15.145], [1.84, 6.174, -14.9], [-1.819, 6.168, -14.901], [1.436, 3.737, -13.57], [-1.448, 3.721, -13.567], [3.775, 5.47, -13.207], [5.042, 1.274, -12.885], [2.504, 1.282, -12.888], [-0.001, 4.301, -12.068], [6.22, 2.152, -11.99], [1.33, 2.157, -11.99], [2.558, 4.366, -11.945], [4.998, 4.365, -11.946], [1.268, 6.496, -11.909], [-1.271, 6.5, -11.912], [3.776, 2.101, -11.89], [0.0, 0.156, -11.81], [-0.0, 4.349, -10.637], [2.528, 4.368, -10.548], [5.025, 4.367, -10.548], [6.276, 2.178, -10.554], [1.276, 2.178, -10.553], [1.263, 6.538, -10.52], [-1.264, 6.538, -10.522], [0.0, 0.034, -10.468], [3.776, 2.16, -10.478], [-0.001, 2.904, -10.085], [-1.256, 5.079, -10.058], [1.255, 5.08, -10.056], [5.031, 2.91, -10.019], [3.776, 5.095, -10.014], [2.521, 2.911, -10.019], [1.266, 0.738, -9.989], [6.286, 0.738, -9.991], [3.776, 0.714, -9.984], [-0.002, 2.908, -8.504], [1.256, 5.079, -8.496], [-1.251, 5.082, -8.498], [5.037, 2.909, -8.475], [3.774, 5.088, -8.48], [2.519, 2.911, -8.475], [1.268, 0.734, -8.463], [6.29, 0.737, -8.466], [3.776, 0.719, -8.459], [2.514, 5.816, -7.969], [1.254, 3.632, -7.977], [-1.256, 3.636, -7.976], [0.002, 1.46, -7.964], [-2.515, 5.811, -7.972], [0.003, 5.805, -7.968], [3.778, 3.638, -7.962], [2.52, 1.457, -7.952], [5.034, 1.455, -7.953], [2.514, 5.812, -6.426], [-1.257, 3.634, -6.428], [1.256, 3.633, -6.429], [0.003, 1.461, -6.423], [0.002, 5.809, -6.425], [3.776, 3.634, -6.422], [2.521, 1.453, -6.417], [-2.516, 5.816, -6.429], [5.035, 1.457, -6.418], [7.552, 0.002, -5.914], [-0.0, 4.358, -5.911], [2.516, 4.359, -5.91], [6.295, 2.182, -5.908], [1.263, 2.182, -5.908], [5.035, 4.363, -5.915], [1.258, 6.542, -5.911], [2.52, -0.004, -5.91], [3.777, 2.182, -5.905], [0.0, 0.0, -4.369], [6.296, 2.182, -4.367], [2.517, 4.361, -4.368], [-0.0, 4.36, -4.369], [5.035, -0.002, -4.37], [1.259, 2.181, -4.367], [2.52, -0.002, -4.368], [-2.516, 4.361, -4.372], [3.778, 2.181, -4.367], [5.036, 2.909, -3.854], [3.778, 5.087, -3.856], [6.293, 0.727, -3.856], [0.001, 2.908, -3.853], [-1.259, 5.087, -3.854], [1.261, 0.726, -3.855], [2.519, 2.907, -3.854], [1.258, 5.087, -3.854], [3.777, 0.726, -3.854], [5.036, 2.907, -2.313], [3.777, 5.088, -2.313], [6.294, 0.727, -2.313], [0.0, 2.907, -2.313], [-1.259, 5.088, -2.313], [1.259, 0.727, -2.313], [2.518, 2.907, -2.313], [1.259, 5.088, -2.313], [3.777, 0.727, -2.313], [-1.259, 3.634, -1.799], [-2.518, 5.814, -1.799], [0.0, 1.454, -1.799], [1.259, 3.634, -1.799], [0.0, 5.814, -1.799], [2.518, 1.454, -1.799], [3.777, 3.634, -1.799], [2.518, 5.814, -1.799], [5.036, 1.454, -1.799], [-1.259, 3.634, -0.257], [-2.518, 5.814, -0.257], [0.0, 1.454, -0.257], [1.259, 3.634, -0.257], [0.0, 5.814, -0.257], [2.518, 1.454, -0.257], [3.777, 3.634, -0.257], [2.518, 5.814, -0.257], [5.036, 1.454, -0.257], [0.0, 4.361, 0.257], [-1.259, 6.541, 0.257], [1.259, 2.18, 0.257], [2.518, 4.361, 0.257], [1.259, 6.541, 0.257], [3.777, 2.18, 0.257], [5.036, 4.361, 0.257], [0.0, 0.0, 0.257], [-1.259, 2.18, 0.257], [0.0, 4.361, 1.799], [-1.259, 6.541, 1.799], [1.259, 2.18, 1.799], [2.518, 4.361, 1.799], [1.259, 6.541, 1.799], [3.777, 2.18, 1.799], [5.036, 4.361, 1.799], [0.0, 0.0, 1.799], [-1.259, 2.18, 1.799], [1.259, 5.088, 2.313], [3.777, 0.727, 2.313], [2.518, 2.907, 2.313], [3.777, 5.088, 2.313], [6.294, 0.727, 2.313], [5.036, 2.907, 2.313], [-1.259, 5.088, 2.313], [1.259, 0.727, 2.313], [0.0, 2.907, 2.313], [1.258, 5.088, 3.855], [3.778, 0.724, 3.853], [2.52, 2.907, 3.855], [3.777, 5.086, 3.855], [6.295, 0.725, 3.853], [5.033, 2.907, 3.854], [-1.258, 5.087, 3.856], [1.257, 0.724, 3.853], [0.002, 2.908, 3.855], [5.036, 1.452, 4.366], [-0.0, 1.453, 4.366], [3.777, 3.635, 4.374], [2.518, 5.814, 4.368], [0.0, 5.814, 4.372], [-2.518, 5.813, 4.368], [1.261, 3.635, 4.37], [-1.26, 3.633, 4.367], [2.517, 1.451, 4.363], [-0.001, 1.452, 5.906], [2.519, 5.817, 5.91], [5.037, 1.448, 5.905], [3.775, 3.633, 5.916], [-2.516, 5.812, 5.911], [2.517, 1.449, 5.903], [-1.258, 3.634, 5.91], [1.264, 3.631, 5.913], [-0.001, 5.814, 5.916], [6.293, 2.178, 6.419], [1.259, 2.174, 6.421], [0.003, 4.358, 6.426], [2.519, 4.367, 6.43], [1.26, 6.539, 6.43], [0.003, 0.001, 6.426], [3.777, 2.171, 6.415], [2.516, -0.0, 6.43], [5.036, 4.362, 6.428], [1.26, 2.177, 7.958], [-1.259, 2.179, 7.956], [2.52, 4.366, 7.971], [3.777, 2.174, 7.951], [0.002, 4.359, 7.97], [1.261, 6.539, 7.975], [-2.52, 4.364, 7.969], [-1.26, 6.54, 7.976], [-0.0, 0.01, 7.972], [2.523, 2.904, 8.46], [5.031, 2.902, 8.461], [3.777, 5.105, 8.486], [0.001, 2.895, 8.47], [1.258, 0.733, 8.494], [6.295, 0.735, 8.494], [-1.258, 5.088, 8.488], [3.778, 0.717, 8.486], [1.258, 5.089, 8.492], [2.524, 2.908, 9.983], [5.027, 2.912, 9.984], [3.78, 5.114, 10.033], [0.003, 2.896, 10.002], [1.262, 0.741, 10.054], [3.779, 0.706, 10.038], [1.255, 5.085, 10.04], [-1.26, 5.078, 10.036], [6.29, 0.738, 10.054], [3.775, 3.663, 10.49], [1.263, 3.612, 10.503], [2.539, 1.463, 10.515], [5.017, 1.466, 10.516], [-1.259, 3.606, 10.502], [-2.503, 5.84, 10.568], [2.505, 5.835, 10.568], [-0.006, 5.768, 10.608], [-0.001, 1.458, 10.601], [1.271, 3.505, 11.856], [3.779, 3.741, 11.894], [-1.267, 3.502, 11.856], [4.944, 1.5, 11.934], [2.608, 1.499, 11.932], [-2.508, 5.916, 11.961], [2.503, 5.909, 11.962], [-0.004, 5.682, 12.021], [0.001, 1.456, 12.036], [3.772, 2.402, 12.842], [1.629, 4.717, 13.272], [-1.652, 4.711, 13.263], [6.133, 1.236, 13.586], [1.435, 1.244, 13.594], [-0.019, 6.206, 14.784], [3.766, 5.749, 14.769], [3.762, 3.207, 15.379], [-0.024, 3.44, 15.586], [3.766, 0.932, 16.706], [-0.007, 0.951, 16.395], [1.893, 5.545, 16.759], [-1.904, 5.552, 16.762], [1.838, 2.256, 17.934], [5.688, 2.238, 17.918], [3.771, 4.184, 18.148], [-0.017, 4.238, 18.208], [3.75, 0.138, 19.183], [-0.002, 0.127, 19.082], [3.764, 2.634, 19.992], [-0.008, 2.615, 19.999], [1.889, 4.582, 20.308], [-1.892, 4.572, 20.314], [1.897, 1.306, 21.436], [5.657, 1.291, 21.425], [3.77, 5.887, 21.739], [-0.013, 5.87, 21.77], [3.789, 3.413, 22.628], [-0.016, 3.402, 22.629], [3.78, 0.937, 23.525], [-0.003, 0.93, 23.522], [1.88, 5.504, 23.842], [-1.893, 5.518, 23.847], [1.888, 2.243, 24.945], [5.658, 2.229, 24.992], [3.781, 4.189, 25.266], [-0.007, 4.194, 25.269], [3.759, 0.142, 26.159], [-0.005, 0.144, 26.158], [3.737, 2.621, 27.088], [0.025, 2.619, 27.09], [1.883, 4.56, 27.3], [-1.887, 4.533, 27.333]]}}], "notes_on_the_results": {"notes": ["the search could add or remove atoms at the chemical potentials given, as if from a reservoir, and the interface energy includes what that gained; had the two crystals been their only source, with pure elements left over, the same cells would give −4.70 J/m², or less if those elements reacted in turn"]}, "run_times": ["structure search with the learned potential PET-MAD (268 atoms): 1,604 s on 16 vCPUs (AMD EPYC).", "r²SCAN relaxation in our DFT code (268 atoms): 799 s on 16 vCPUs (Intel Xeon).", "r²SCAN single point in our DFT code (268 atoms): 1,737 s on 16 vCPUs (Intel Xeon)."]}